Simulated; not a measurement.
{"formula": "AgGe13Si17P", "space_group": "Pm", "property": "band gap", "method": {"name": "HSE06, without phonons or spin–orbit coupling", "program": "dft", "known_error": "In our tests HSE06 closed several narrow gaps, of up to 0.3 eV, and an optical one of 0.75 eV. A zero can also be false where the real crystal has a lower symmetry."}, "structure": {"cell": {"a": 5.601, "b": 3.924, "c": 30.882, "beta": 90.69}, "sites": [["Ag", "1a", -0.018, 0, -0.0035], ["Ge", "1a", 0.016, 0, 0.6246], ["Ge", "1a", 0.0313, 0, 0.8783], ["Ge", "1a", -0.005, 0, 0.1207], ["Ge", "1a", 0.254, 0, 0.436], ["Ge", "1a", 0.2713, 0, 0.69], ["Ge", "1b", 0.4873, 0.5, 0.1857], ["Ge", "1b", 0.5244, 0.5, 0.939], ["Ge", "1b", 0.515, 0.5, 0.4359], ["Ge", "1b", 0.5305, 0.5, 0.6892], ["Ge", "1b", 0.7367, 0.5, 0.1213], ["Ge", "1b", 0.7524, 0.5, 0.2496], ["Ge", "1b", 0.7692, 0.5, 0.5013], ["Ge", "1b", 0.7857, 0.5, 0.7545], ["Si", "1a", 0.0013, 0, 0.372], ["Si", "1a", 0.0189, 0, 0.5007], ["Si", "1a", 0.0347, 0, 0.7544], ["Si", "1a", 0.0027, 0, 0.2487], ["Si", "1a", 0.2394, 0, 0.1859], ["Si", "1a", 0.2549, 0, 0.311], ["Si", "1a", 0.2723, 0, 0.5623], ["Si", "1a", 0.2845, 0, 0.942], ["Si", "1a", 0.2894, 0, 0.8158], ["Si", "1a", 0.2522, 0, 0.0588], ["Si", "1b", 0.513, 0.5, 0.5634], ["Si", "1b", 0.4977, 0.5, 0.3119], ["Si", "1b", 0.4798, 0.5, 0.0583], ["Si", "1b", 0.5295, 0.5, 0.8168], ["Si", "1b", 0.7668, 0.5, 0.6249], ["Si", "1b", 0.7849, 0.5, 0.878], ["Si", "1b", 0.7594, 0.5, 0.3724], ["P", "1b", 0.7342, 0.5, 0.0044]], "relaxed_in": "r²SCAN", "starting_structure": "a calculated one from the Open Quantum Materials Database"}, "values": {"band_gap_eV": 0.0}, "ground_state": {"method": "r²SCAN", "program": "dft", "energy_above_hull_meV_per_atom": 62, "band_gap_eV": 0.0, "magnetic_order": "none"}, "run_times": {"this_property": ["HSE06 single point with band energies (32 atoms, 18 k-points, bands at 8 k-points): 69 s on 32 vCPUs (AMD EPYC)."]}}